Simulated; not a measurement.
{"formula": "ZrVAl", "space_group": "Amm2", "property": "magnetic ground state among collinear orders", "method": {"name": "r²SCAN", "program": "dft", "known_error": "On metals of V to Ni other than oxides and halides in our tests, it told rightly whether a magnet has a net moment or is an antiferromagnet in 82 of 96, made strong magnets' net moments 14% too large on average, and gave moments to 13 of 22 that have no magnetic order. Its competing phases and elements may have used any of our builds. Put on one zero, their energies agreed within 0.13 meV per atom in nine of ten, but about one magnetic run in fifty ended in another state."}, "notes": ["The moments are spins alone, and a site's is that within a sphere whose radius is about 0.4 of its atom's shortest bond.", "A label such as Zr1 counts that element's sites, in the structure's order.", "Plain r²SCAN's moments in the antiferromagnetic metals that we tested were about right where the measured ones are large, but 1 to 2 μB too high where those are about 2 μB or less. Plain r²SCAN also gives moments, small or large, to many metals that have no magnetic order.", "r²SCAN's large moments on V made several metals' volumes over 5% too large in our tests."], "caution": "Some of these results are doubtful; see the notes after them.", "structure": {"cell": {"a": 8.721, "b": 5.311, "c": 9.138}, "sites": [["Zr", "4c", 0.1844, 0, 0], ["Zr", "4c", 0.3097, 0, 0.3351], ["V", "2a", 0, 0, 0.4943], ["V", "2b", 0.5, 0, 0.8358], ["V", "4d", 0, 0.2304, 0.2539], ["Al", "4c", 0.2452, 0, 0.67], ["Al", "4e", 0.5, 0.2439, 0.0816]], "relaxed_in": "r²SCAN", "starting_structure": "a calculated one from the Materials Project"}, "values": {"magnetic_order": "antiferromagnetic", "kind_of_order_is_decided_in_this_method": true, "net_moment_μB_per_formula_unit": 0.0, "site_moments_μB": {"Zr1": [0.12, -0.12], "Zr2": [0.4, -0.4], "V1": [1.07, -1.07], "V2": [2.05, -2.05], "V3": [0.97, -0.97]}, "list_of_orders": [{"order": "the ground state's order (spins opposed in none of the V3–V3 pairs at 2.45 Å, none of the V1–V3 pairs at 2.55 Å, all at 2.72 Å, none of the V2–V3 pairs at 4.66 Å and 1/3 of the V1–V2 pairs at 5.34 Å)", "energy_meV_per_magnetic_atom": -21}, {"order": "spins opposed in none of the V3–V3 pairs at 2.45 Å, all of the V1–V3 pairs at 2.55 Å, none at 2.72 Å, all of the V2–V3 pairs at 4.66 Å and 1/3 of the V1–V2 pairs at 5.34 Å", "energy_meV_per_magnetic_atom": -1.7}, {"order": "spins opposed in none of the V3–V3 pairs at 2.45 Å, all of the V1–V3 pairs at 2.55 Å, all at 2.72 Å, none of the V2–V3 pairs at 4.66 Å and all of the V1–V2 pairs at 5.34 Å", "energy_meV_per_magnetic_atom": 0}, {"order": "spins opposed in all of the V3–V3 pairs at 2.45 Å, half of the V1–V3 pairs at 2.55 Å, half at 2.72 Å, half of the V2–V3 pairs at 4.66 Å and all of the V1–V2 pairs at 5.34 Å", "energy_meV_per_magnetic_atom": 40}]}, "ground_state": {"method": "r²SCAN", "program": "dft", "energy_above_hull_meV_per_atom": 61}, "notes_on_the_results": {"notes": ["By their coarse meshes of k-points, the list's energies can be several meV off.", "Spins are parallel out to 2.51 Å, and opposed in all of the V1–V3 pairs at 2.77 Å and in none of the V3–V3 pairs at 2.86 Å.", "This is the lowest state found from 15 collinear starts. The list's distances and energies, per V, are from rougher runs with fewer k-points, on the structure relaxed from parallel spins. With the two compared states relaxed and with the full k-points, this state lies 28 meV per V below the state that parallel spins led to. Some spins of a parallel start turned over by themselves, so there is no relaxed parallel state to compare with. The list leaves out further states, from +1.2 up."]}}